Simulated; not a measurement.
{"formula": "Sr2CaNpO6", "space_group": "P2_1/c", "property": "orbital make-up of the electronic states", "method": {"name": "r²SCAN+U (U = 1 eV on Np), with Löwdin's projections of the states", "program": "dft", "known_error": "We haven't tested it with a U on an f shell, and without a U another choice of orbitals often changes a share by 10 to 60% of itself, and typically moves a centre by 0.1 eV, or by 0.3 for an early metal's d and 0.7 for a metal's p."}, "notes": ["The DFT code projects the states on free atoms' orbitals, made orthogonal by Löwdin's method, and our own script averages over energy, so counts and shares are approximate.", "A shell's centre is the mean energy of the middle 80% of its filled states, over all its element's atoms, and its marks are the means around their 10% and 90% points. Its count includes its share of the bonds, so a formally empty shell has one too.", "What a shell has below the lowest energy that is counted, as in the 2s bands of N, O and F, is left out, so its count can be short.", "Energies are from the valence-band top, and states are counted down to −12 eV. A shell may have gaps between its marks, so its centre is a mean and needn't be a level. Weight in a distant band can pull a mark far out, and the centre too.", "The U lowers the filled states of the shell that it acts on and raises the empty ones, so these figures depend on its size.", "In reality the 5f states of Np are much changed by spin–orbit coupling and by correlation, which are left out, so their figures are only a rough guide.", "The shares of the highest filled and the lowest empty state are means over any states that are degenerate with them. Those within 0.3 eV can differ, since a flatter band nearby can outweigh that state.", "The rest of the states lies in shells that aren't named, such as most elements' outer s, or in no orbital, as between the atoms. Most metals' empty p shells aren't projected on, so their neighbours' counts and shares take in part of that weight.", "The empty d shells of Sr and Ca are projected on for the shares, and not for the counts.", "The d shells of Sr, Ca and Np are wide enough to take in part of the neighbours' states, so their weight in the filled states can be too high.", "The remaining notes are on the crystal's structure and ground state.", "The ground state's moments on neptunium are the spins alone, without the orbital moments that spin–orbit coupling brings. The real moments on neptunium, and their order, may be quite different, or they may vanish.", "With spin–orbit coupling a gap in r²SCAN+U is usually too narrow, so it needn't be nearer the real one than the gap without.", "r²SCAN+U can choose the wrong magnetic order, or give one to a crystal that really has none."], "caution": "The crystal's structure or ground state is in some doubt; see the notes after the results.", "structure": {"cell": {"a": 5.909, "b": 6.062, "c": 10.27, "beta": 124.99}, "sites": [["Sr", "4e", 0.2355, 0.0477, 0.7479], ["Ca", "2a", 0, 0, 0], ["Np", "2d", 0.5, 0, 0.5], ["O", "4e", 0.1706, 0.1889, 0.4523], ["O", "4e", 0.2546, 0.7207, 0.4412], ["O", "4e", 0.3663, 0.04, 0.266]], "relaxed_in": "r²SCAN+U (U = 1 eV on Np)", "starting_structure": "a calculated one from the Alexandria database"}, "values": {"filled_shells": {"Np 6d": {"electrons_per_atom": 1.7, "centre_eV": -2.84, "lower_mark_eV": -3.2, "upper_mark_eV": -2.2}, "Np 5f": {"electrons_per_atom": 3.6, "centre_eV": -1.12, "lower_mark_eV": -2.2, "upper_mark_eV": 0.0}, "O 2p": {"electrons_per_atom": 4.9, "centre_eV": -1.65, "lower_mark_eV": -3.0, "upper_mark_eV": -0.4}}, "shares_within_0.3_eV_of_the_valence_band_top_percent": {"O 2p": 54, "Np 5f": 40, "Sr 4d": 1, "Ca 3d": 1, "the rest": 5}, "shares_within_0.3_eV_of_the_conduction_band_bottom_percent": {"Np 5f": 86, "O 2p": 10, "Sr 4d": 2, "Ca 3d": 1, "the rest": 1}, "shares_of_the_highest_filled_state_percent": {"Np 5f": 92, "O 2p": 7, "the rest": 1}, "shares_of_the_lowest_empty_state_percent": {"Np 5f": 87, "O 2p": 7, "Ca 3d": 3, "Sr 4d": 2, "the rest": 1}, "other_spins_edge_below_the_valence_band_top_eV": 0.03, "other_spins_edge_above_the_conduction_band_bottom_eV": 0.12, "top_and_bottom_have_opposite_spins": false}, "ground_state": {"method": "r²SCAN+U", "program": "dft", "energy_above_hull_meV_per_atom": 0, "magnetic_order": "ferromagnetic", "kind_of_order_is_decided_in_this_method": false}, "notes_on_the_results": {"notes": ["The remaining notes are on the crystal's structure and ground state.", "The magnetic order is undecided, since the lowest states are too close to rank with confidence.", "The electrons with a U may settle in several states, and this is the lowest that a search found in this cell."]}, "run_times": {"this_property": ["r²SCAN+U single point with density of states, 2 runs (20 atoms, 60 k-points, 630-point k-mesh for the density of states, spin-polarised): 60 to 75 s each on 16 vCPUs (AMD EPYC).", "Of these, the runs added for the analysis of the shells (methods run: r²SCAN+U) used 16 vCPU-minutes.", "Of these, the runs added for the analysis of the band edges (methods run: r²SCAN+U) used 20 vCPU-minutes.", "A calculation may also rest on runs that weren't added for it."]}}